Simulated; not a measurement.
{"formula": "C4H6ClLiN2", "space_group": "Pca2_1", "property": "refractive index and optical absorption", "method": {"name": "r²SCAN+rVV10 by independent particles, moved to HSE06's gap, without excitons, local fields, phonons or spin–orbit coupling", "program": "dft", "known_error": "In our tests on 54 crystals with direct gaps over 1.2 eV, it missed the refractive index measured below the gap by 3% on average, while Abbe numbers were about a quarter too high, and absorption near the edge was often only half the measured."}, "notes": ["Local fields would lower the index and the absorption most for light polarised perpendicular to its chains.", "The onsets rest on HSE06's gap, which is too narrow in such halides, and leave out excitons, which lower a real edge and so take back part of that error. In our tests on five, that gap lay from 1.5 eV under the measured edge of absorption to 0.3 above it.", "Coordinates of k are in the reciprocal axes of the conventional cell.", "The remaining notes are on the crystal's structure and ground state.", "The gap in r²SCAN+rVV10 is typically 20 to 30% too narrow, by our tests."], "structure": {"cell": {"a": 7.314, "b": 12.558, "c": 7.405}, "sites": [["Li", "4a", 0.0927, 0.2463, 0], ["C", "4a", 0.0432, 0.8801, 0.0411], ["C", "4a", 0.0481, 0.9942, 0.0242], ["C", "4a", 0.0826, 0.5476, 0.0289], ["C", "4a", 0.2288, 0.6219, -0.0008], ["N", "4a", 0.0535, 0.0856, 1.0103], ["N", "4a", 0.1517, 0.6804, 0.4777], ["H", "4a", -0.0303, 0.5884, 0.097], ["H", "4a", 0.0009, 0.8435, 0.9137], ["H", "4a", 0.0552, 0.1436, 0.6446], ["H", "4a", 0.0343, 0.5173, 0.8995], ["H", "4a", 0.1321, 0.4806, 0.1101], ["H", "4a", 0.1786, 0.8507, 0.0776], ["Cl", "4a", 0.22, 0.3035, 0.2688]], "relaxed_in": "r²SCAN+rVV10", "starting_structure": "a measured one from the Crystallography Open Database"}, "values": {"refractive_index_at_long_wavelengths": 1.56, "electronic_permittivity": 2.43, "refractive_index_at_589_nm": 1.58, "refractive_index_at_589_nm_by_polarisation": {"along a": 1.56, "along b": 1.68, "along c": 1.48}, "birefringence_at_long_wavelengths": 0.186, "birefringence_at_589_nm": 0.198, "abbe_number": 47, "onset_of_direct_absorption_at_1_per_μm_eV": 6.25, "onset_above_band_gap_eV": 0.1, "onset_of_direct_absorption_at_10_per_μm_eV": 6.65, "direct_absorption_at_589_nm_per_μm": 0, "efficiency_of_an_ideal_solar_cell_0.5_μm_thick_by_direct_absorption_percent": 0.0}, "ground_state": {"method": "r²SCAN+rVV10", "program": "dft", "energy_above_hull_meV_per_atom": 210, "magnetic_order": "none"}, "notes_on_the_results": {"notes": ["Every transition is moved up by 1.03 eV, which makes the least direct gap 6.15 eV, as in HSE06. That is also its band gap.", "The transition across r²SCAN+rVV10's least direct gap, at the zone-boundary point k = (0, 0.5, 0), is weak: its Kane energy 2|p|²/m is 0.14 eV, as a mean over polarisations (0.43 along a, 0.00 along b and 0.00 along c). That is summed over the 2 transitions within about 0.03 eV of the lowest. The first transition at that point whose mean Kane energy is 1 eV or more lies 0.38 eV higher.", "Some polarisation reaches 1 per μm at 6.19 eV, and at 6.30 eV all of them do, a spread of 0.12 eV. By axis, it is first reached at 6.19 eV along a, 6.29 eV along b and 6.30 eV along c.", "Up to 13 eV, the mean ε₂, smoothed, has peaks of 1.2 at 7.3 eV, 6.4 at 9.2 eV and 2.3 at 12.1 eV.", "The remaining notes are on the crystal's structure and ground state.", "Its volume ends 8% smaller than in the measured structure from which it began. The calculation leaves out thermal and zero-point expansion."]}, "run_times": {"this_property": ["HSE06 single point with band energies (56 atoms, 8 k-points, bands at 4 k-points): 48 s on 16 vCPUs (AMD EPYC).", "r²SCAN+rVV10 single point with independent-particle optics, 2 runs (56 atoms, 36 k-points): 43 s (1 k-point for the optics, 99 empty bands) and 5.1 min (152 empty bands) on 16 vCPUs (AMD EPYC).", "Together these used 1.8 vCPU-hours."]}}